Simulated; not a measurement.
{"step": "Pt(CO)* → Pt* + CO*", "face": "PtSi(011)", "about": "Part of a network of reactions for the thermal atomic layer deposition of PtSi on itself. The slab was cut from the crystal at rev-vdW-DF2's lattice (a = 5.657, b = 3.626, c = 5.967 Å), and is 8.2 Å thick, with its lowest 50% of atoms held and Si outermost. In rev-vdW-DF2 it had the lowest surface energy of 37 endings of 9 low-index faces that aren't polar, each in its smallest cell, at chemical potentials midway between those of the film's equilibria with its two neighbouring solids. In rev-vdW-DF2's tests of this slab with Cl, CO and an adatom, a finer k-mesh than the energies' moved an energy of adsorption by up to 0.02 eV (1.4%), and more held layers by 0.11 eV (9.7%), where the percentages are of those energies' mean size.", "method": "Plane-wave PAW DFT in our DFT code. rev-vdW-DF2 made the structures and vibrations, from starts that learned potentials proposed, and r²SCAN+rVV10, optB88-vdW and RPBE are single points on those structures. optB88-vdW is close kin to rev-vdW-DF2, so their agreement shows little, and RPBE has no dispersion, so it binds large fragments too weakly. A star marks what is adsorbed. Each fragment is alone in its cell on a clean face, where a film that grows is crowded and rough. Energies are electronic, with no zero-point energy unless they say so. The slab is Pt48Si48, with its lowest 48 atoms held, in a cell of 1.58 nm² by 25 Å, with a dipole correction. Its k-mesh is 2×2 shifted for structures and 2×2 shifted for energies, which are extrapolated from a Gaussian smearing of 0.2 eV. Each energy had a search for lower electronic states. rev-vdW-DF2's also tested for a magnet, and the other methods have spin only where it found one. Wavenumbers are with the slab held still, so by the reduced mass the stretch of a bond to one of its atoms is too low, by up to about half where that atom is much the lighter. Reactants and products are each at their lowest found, and apart, from runs that aren't among those timed here. Atoms count as bonded within 1.22 times the sum of their covalent radii plus 0.1 Å, and hollows of different stacking aren't told apart.", "search": "The learned potential PET-MAD began 18 scans and 40 guesses with the bonds half made, and refined the lowest, which it also tried at 24 other places. Another learned potential climbed from 32 copies of the lowest tops. DFT tried 3 of the lowest paths, and a lower one may exist. Moves between sites and conformers are taken to be faster than the step. One calculator jumped between all these structures, which is the likely cause of any warning on its trajectory's energy.", "known_errors": ["Against 15 barriers of small molecules on Ru, Rh, Ir and NiAl, derived from measurements (three are those of functionals that match molecular beams, one of them RPBE), the mean absolute error was 0.41 eV (46% of the mean size) in rev-vdW-DF2, 0.50 (55%) in r²SCAN+rVV10, 0.35 (39%) in optB88-vdW and 0.16 (18%) in RPBE. On average rev-vdW-DF2 put the 7 from the gas 0.56 eV (77%) too low, the 5 splittings on the surface 0.29 eV (31%) too low and the 3 recombinations 0.28 eV (22%) too high. In rev-vdW-DF2, 29 differences between them of over 0.2 eV (0.87 on average) were 58% off, and 86% had the right sign. So rev-vdW-DF2 missed our pass mark (0.2 eV and 25%, with differences under 50% off and 85% right in sign). RPBE met it. Trends between faces are barely tested. No measured case had a halogen, a precursor or a large ligand, or was on Mo or a silicide.", "In all 26 whole reactions that were checked against tabulated enthalpies (of metal halides, carbonyls and RuO₄), all four methods put the way from the gaseous precursor to the film too far uphill, by a mean 1.6 to 1.9 eV a molecule (47% to 57% of the mean size). Their spread doesn't show this error, and how it's shared among the steps is unknown.", "A random 162 steps were searched again on PET-MAD alone, about three times as hard and from another seed. In rev-vdW-DF2 its top was over 0.1 eV lower (about 14% of a typical barrier) in 24, and that much higher in 11. Only 10 of the lower ones were converged saddles that lead to the products, and those were at most 0.5 eV lower.", "As a test of the program alone, VASP made r²SCAN+rVV10 single points on the same structures for 1099 steps of smaller fragments without spin. Its barriers differed from our DFT code's by a mean 0.004 eV (0.6% of their mean size), and by at most 0.03."], "outcome": "The top is a saddle that was converged on DFT's forces, with a negative curvature along its mode. DFT relaxations from its two sides gave the structures before and after it. Those could stop at 0.05 eV/Å, so either may be a shelf and no true minimum.", "top_above_the_reactants_eV": {"rev-vdW-DF2": 1.52, "r²SCAN+rVV10": 1.63, "optB88-vdW": 1.51, "RPBE": 1.84, "range": "0.33 eV, 20% of their mean size (0.12 eV without RPBE)"}, "reaction_energy_eV": {"rev-vdW-DF2": 1.42, "r²SCAN+rVV10": 1.51, "optB88-vdW": 1.4, "RPBE": 1.72, "range": "0.32 eV, 21% of their mean size (0.11 eV without RPBE)", "signs": "agree"}, "rates": {"about": "By transition-state theory, at kT/h over the highest in free energy of the top and the two sides, with no tunnelling, diffusion or count of equivalent paths. Where two fragments meet, a constant is per site, and is to be multiplied by both coverages. The adsorbate's atoms vibrate harmonically on a rigid slab, with imaginary modes and those under 50 cm⁻¹ raised to that, which understates the entropy of what is loosely bound.", "°C": [200, 300, 400], "forward": {"rev-vdW-DF2_zero_point_change_to_the_top_eV": -0.04, "rev-vdW-DF2_prefactor_over_the_top_at_300_°C_per_s": "3.0e+12", "log10_rate_constant_per_s": {"rev-vdW-DF2": [-3.3, -0.5, 1.4], "r²SCAN+rVV10": [-4.5, -1.5, 0.6], "optB88-vdW": [-3.3, -0.5, 1.4], "RPBE": [-6.7, -3.4, -1.0], "range": [3.4, 2.9, 2.4], "range_without_RPBE": [1.2, 1.0, 0.8]}}, "backward": {"rev-vdW-DF2_zero_point_change_to_the_top_eV": -0.02, "rev-vdW-DF2_prefactor_over_the_top_at_300_°C_per_s": "2.6e+12", "log10_rate_constant_per_s": {"rev-vdW-DF2": [11.6, 11.7, 11.9], "r²SCAN+rVV10": [11.3, 11.5, 11.6], "optB88-vdW": [11.4, 11.6, 11.7], "RPBE": [11.4, 11.6, 11.7], "range": [0.3, 0.2, 0.3], "range_without_RPBE": [0.3, 0.2, 0.3]}}}, "in_rev-vdW-DF2": {"apart": {"Pt(CO)*": "Pt to 2 Pt and 2 Si", "Pt*": "Pt to 4 Pt and 2 Si", "CO*": "C to 1 Si"}, "along_the_path": {"before": {"eV_against_the_top_on_the_structures_mesh": -1.25, "parting_Pt1–C2_Å": 1.88, "bonded": "Pt to 4 Pt and 2 Si"}, "top": {"eV_against_the_top_on_the_structures_mesh": 0.0, "parting_Pt1–C2_Å": 2.82, "bonded": "Pt to 4 Pt and 2 Si; C to 1 Si"}, "after": {"eV_against_the_top_on_the_structures_mesh": -0.13, "parting_Pt1–C2_Å": 4.11, "bonded": "Pt to 4 Pt and 2 Si; C to 1 Si"}}, "at_the_top": {"bonds_to_the_slab_Å": {"Pt1–Si(s)": [2.31, 2.46], "Pt1–Pt(s)": [2.75, 2.88, 2.92, 2.98], "C2–Si(s)": [1.91]}, "own_bonds_Å": {"C2–O3": 1.16}, "bader_charge_e": -1.2, "bader_charges_e": {"Pt1": -0.67, "C2": 0.52, "O3": -1.05}, "work_function_eV": {"clean": 5.07, "with_it": 5.08}, "d_band_centre_of_the_bonded_atoms_when_clean_eV": -3.4, "largest_move_of_a_slab_atom_Å": 0.16, "wavenumbers_cm-1": "52i 50 63 100 110 265 304 314 1893", "structure_Å": "Pt1 0.00 0.00 0.56; C2 -2.20 1.39 1.65; O3 -2.12 1.34 2.81; Si(s) 0.10 -0.11 -1.89; Pt(s) 2.11 1.16 -1.21; Pt(s) -2.27 -0.31 -1.18; Pt(s) -0.11 -2.47 -0.99; Pt(s) -0.71 2.15 -1.00; Si(s) 1.91 -1.23 0.12; Si(s) -2.97 1.84 -0.04"}}, "run_times": ["a search for a fragment's poses with the learned potential PET-MAD (99 atoms): 892 s on 16 vCPUs (Intel Xeon).", "a search for a step's saddles with the learned potential PET-MAD (99 atoms): 2,868 s on 16 vCPUs (Intel Xeon).", "rev-vdW-DF2 search for a saddle and its ends in our DFT code, with the learned potential PET-MAD choosing the steps (99 atoms): 1,428 s on 16 vCPUs (Intel Xeon).", "rev-vdW-DF2 relaxation of a slab in our DFT code (96 atoms): 43 s on 16 vCPUs (AMD EPYC).", "rev-vdW-DF2 single point on a slab in our DFT code, with a search for lower electronic states, 3 runs (96 to 99 atoms): 25 to 837 s each on 16 vCPUs (AMD EPYC, Intel Xeon).", "r²SCAN+rVV10 single point on a slab in our DFT code, with a search for lower electronic states, 2 runs (96 to 99 atoms): 137 to 221 s each on 16 vCPUs (AMD EPYC).", "optB88-vdW single point on a slab in our DFT code, with a search for lower electronic states, 2 runs (96 to 99 atoms): 42 to 146 s each on 16 vCPUs (AMD EPYC, Intel Xeon).", "RPBE single point on a slab in our DFT code, with a search for lower electronic states, 2 runs (96 to 99 atoms): 25 to 37 s each on 16 vCPUs (AMD EPYC).", "searches for saddles and their ends with a learned potential, and not DFT (99 atoms): 16 s on one shared H100.", "rev-vdW-DF2 force constants of an adsorbate by finite differences in our DFT code (99 atoms): 378 s on 16 vCPUs (AMD EPYC)."]}